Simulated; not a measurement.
{"formula": "FeSi2", "space_group": "P4/mmm", "property": "electric field gradients and quadrupole couplings", "method": {"name": "r²SCAN", "program": "dft", "known_error": "In our tests on 74 crystals, none a known magnet or with a U, 83 quadrupole couplings lay typically 10% from the measured ones, but small ones can be far off, and in four salts with nearly degenerate d orbitals Fe's Mössbauer splittings were mostly 1.6 to 3 times too large."}, "notes": ["The gradients are for atoms at rest. Vzz is the tensor's principal value of largest size.", "The gradients are those of the magnetic state, whose order, uneven filling of the orbitals or slight distortion can give a site a gradient or an asymmetry that the structure's symmetry forbids. Where it makes a site's atoms differ, the largest is given.", "The remaining notes are on the crystal's structure and ground state.", "A real form can lie above another if it is made at high pressure or temperature. DFT can also misrank two forms, as r²SCAN puts rutile above anatase, and hcp Co above bcc.", "r²SCAN puts the magnetic metals Cr, Fe and Co too low in energy beside many of their compounds, so one that has been made can seem unstable, most of all where that element is among its competing phases."], "caution": "Some of these results are doubtful; see the notes after them.", "structure": {"cell": {"a": 2.684, "c": 5.102}, "sites": [["Fe", "1a", 0, 0, 0], ["Si", "2h", 0.5, 0.5, 0.2708]], "relaxed_in": "r²SCAN", "starting_structure": "a calculated one from the Materials Project"}, "values": {"sites": {"Fe": {"Vzz_1e21_V_per_m2": -5.41, "asymmetry": 0.0, "Vzz_axis": "along c"}, "Si": {"Vzz_1e21_V_per_m2": -2.91, "asymmetry": 0.0}}}, "ground_state": {"method": "r²SCAN", "program": "dft", "energy_above_hull_meV_per_atom": 71, "magnetic_order": "ferromagnetic", "kind_of_order_is_decided_in_this_method": false}, "notes_on_the_results": {"notes": ["By Löwdin's projections, Fe's d orbitals hold 7.23 electrons, and dxy + dx²−y² − (dxz + dyz)/2 − dz² is −0.20, with z along the axis of Vzz. These counts move charge from anions to cations, so they compare only between sites with like neighbours, and to about 0.03 electron. A positive imbalance makes Vzz more positive, but uneven p orbitals, which aren't counted, often outweigh it.", "At Si, a coarser mesh of k-points may change the gradient by up to a quarter, or by 0.04 × 10²¹ V/m² where it is small.", "The remaining notes are on the crystal's structure and ground state.", "The crystal lies 71 meV per atom above another structure of this formula, a measured one (COD 2106045) in space group Cmce.", "The magnetic order is undecided, since the lowest states are too close to rank with confidence. DFT often gives a metal weak moments that the real one lacks, so this one's may not be real."]}, "run_times": {"this_property": ["r²SCAN single point with electric field gradients, 2 runs (3 atoms, spin-polarised): 9 s (10,580 k-points) and 21 s (26,460 k-points) on 16 vCPUs (AMD EPYC).", "r²SCAN single point (3 atoms, 6,400 k-points, spin-polarised): 17 s on 4 vCPUs (AMD EPYC).", "Together these used 9.1 vCPU-minutes."]}}